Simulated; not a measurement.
{"subject": "GaAlAs₂ with C on 1.56% of the As sites (3.4×10²⁰ cm⁻³)", "series": ["Dopants on 1.56% of the As sites of GaAlAs₂ (3.4×10²⁰ cm⁻³)", "C on As in GaAlAs₂"], "host": {"name": "GaAlAs₂", "space_group": "P-4m2", "conventional_vectors_ang": {"a": [0.0, -4.014, 0.0], "b": [4.014, 0.0, 0.0], "c": [0.0, 0.0, 5.669]}, "about": "Its lattice was relaxed beforehand in our DFT code, with r²SCAN. It's an ordered model of an alloy whose real crystals are usually disordered.", "conduction_edge_at": "R", "valence_edge_at": "Γ"}, "cell": {"about": "One neutral dopant in a periodic cell with the undoped lattice, so the dopants form an ordered array, all of them substitutional, with no pairs, clusters or compensating defects. It doesn't show whether so much can be dissolved, or how much of it would be active in a real sample. In particular, one neutral dopant can't form a negative DX centre by taking another's electron.", "formula": "Ga32Al32As63C", "nearest_dopants_apart_ang": 16.0, "vectors_ang": [[8.028, 8.028, 11.338], [8.028, -8.028, -11.338], [-8.028, 8.028, -11.338]]}, "structure": {"method": "r²SCAN in VASP 6.6.1 (our patched build), on a k-mesh of 3×3×3, through Γ, with our own optimiser. PBEsol first relaxed 6 starts with no symmetry in a cell of 64 atoms: the dopant on its site, with its neighbours moved out or in, with a bond broken in either of two ways, and shaken. r²SCAN then relaxed the lowest few there, each with the symmetry that it nearly had, and the best once more with no symmetry and a bond stretched. The lowest, and up to three others that might be lower at this concentration, were then relaxed in this cell. A form with less symmetry is taken only if it's lower by about 0.03 eV. In r²SCAN, a dopant whose valence differs from the replaced atom's began with a moment, and unless one is given lost it, or was lower without it. A hybrid's own relaxation, which wasn't run, might trap a carrier that this leaves free.", "site": "As site, beside 2 Al and 2 Ga", "point_group": "mm2", "keeps_the_site's_symmetry": true, "dopant's_move_ang": 0.03, "bonds_ang": ["Al 2.020", "Al 2.020", "Ga 2.060", "Ga 2.060"], "the_replaced_atom's_bonds_ang": ["Al 2.454", "Al 2.454", "Ga 2.460", "Ga 2.460"], "atoms_near_the_dopant_ang": ["C 0.000 0.000 0.000", "Al 1.665 0.000 1.144", "Al -1.665 0.000 1.144", "Ga 0.000 -1.669 -1.208", "Ga 0.000 1.669 -1.208", "As 1.970 -1.949 2.724", "As -1.970 1.949 2.724", "As 1.970 1.949 2.724", "As -1.970 -1.949 2.724", "As 3.912 0.000 -0.009", "As -3.912 0.000 -0.009", "As 0.000 3.925 -0.044", "As 0.000 -3.925 -0.044", "As -1.946 1.972 -2.809", "As 1.945 -1.972 -2.809", "As 1.946 1.972 -2.809", "As -1.946 -1.972 -2.809"]}, "lattice_strain": {"method": "r²SCAN in VASP 6.6.1 (our patched build): the doped cell's stress, less the undoped cell's and corrected for the plane waves' cutoff and the forces left on its atoms, over the host's stiffness. This is the strain that would free the cell, to first order, averaged over the dopant's orientations. It includes the free carriers' own effect. The bands below are at the undoped lattice, and the gap's further change is the undoped host's under this strain, in r²SCAN.", "known_error": "Against measured lattices, for 17 dopants in Si, Ge, diamond, GaAs, GaSb and two oxides, the median error in the strain over the dopants' density was 0.25 Å³, or 9%, with every sign right, which passed our check. In those oxides, Nb's in SrTiO₃ was 1% too large, and Sn's in In₂O₃ 37% too small. It has no layered host.", "mean_linear_strain_percent": -0.315, "by_axis_percent": {"across c": -0.324, "along c": -0.298}, "linear_strain_over_the_dopants'_density_ang3": -9.21, "gap's_further_change_eV": 0.03}, "bands": {"method": "Each method is a self-consistent run in VASP 6.6.1 (our patched build) on the structure above, with a Gaussian smearing of 0.08 eV and no spin–orbit coupling. Our own script unfolds its orbitals by projecting them on the host's Bloch states. A doped cell's band edge is where most of the weight of the host's edge state has gone, so the dopant's own states may lie in the gap beyond it. Where the dopant splits degenerate states, an edge or valley is the mean of those that fold onto one k-point of the cell. Changes are from the same cell with no dopant, and an edge's own shift is against the mean potential at the cores of the host's atoms beyond the dopant's neighbours. A share on an atom is that of the weight within all the atoms' spheres. Carriers count as free where over half of their orbital (or 35%, if that gives a whole number of them) lies on the host's few states nearest the edge, or nearly all on its nearest dozen, and the edge itself holds some. Two filled orbitals that share one such state evenly count as one. The plane waves reach 430 eV, with the PAW files Al_GW, As_GW, C_GW and Ga_d_GW. The undoped host's Fermi surface for that many carriers comes from fine k-meshes of its primitive cell, in the same method, at 0 K, and gives the rigid bands' values. The unfolded band's shift and slope at 4 pairs of k-points then give the values with the dopant, and those with the same carriers in a uniform background in its place. Those points lie away from the array's Bragg planes, on HSE06's surface for the nearest of 0.5, 1, 2 or 3 carriers in the cell. An ordered array also slows an orbital just by mixing in the host's states that it folds nearby, as a random alloy wouldn't. So the slope is divided by that which the same mixture of up to 14 of the nearest would have in the rigid bands. The Fermi level and the edges keep the array's repulsion between those states, except among nearly level ones, whose mean is taken. The optical mass is ne²/ε₀ωp², with ωp unscreened, so a measured plasma edge lies lower by about √ε∞. It has no enhancement by phonons. None of these functionals has the carriers' dynamical screening, which narrows a real doped crystal's gap, and only the hybrid has part of their exchange. The absorption edge is the lowest vertical transition that the carriers don't block, whether or not it's allowed, with no excitons or band tails. The band that holds no carriers is taken to shift as its edge does. The array folds host states near the valence edge onto each other, and the dopant's self-consistent potential mixes them. The scattering potential is the root-mean-square matrix element between those that first become nearly level, about 0.17 eV from the edge and 0.48 Å⁻¹ apart, times the cell's volume. Where a second band is nearly level at the same wavevector, the mean includes the element with it too, which may be zero by symmetry. In the Born approximation the rate of scattering between them goes as its square. It isn't a mobility, and says nothing of scattering between other states. It's left out where the dopant mixes them strongly with further levels.", "known_error": "The masses missed our check against measured plasma energies: for 10 pairs of host and dopant, HSE06's median error was 32%, and the meta-GGAs' 19 to 34%. In HSE06, Mo in In₂O₃ got no mass, and counts as a miss. P in Ge was within 1%, Sn in In₂O₃ about 10% too light, C in GaAs 45% too heavy, and Nb in SrTiO₃ 65% too light. Two labs' masses for Al in ZnO themselves differ by a factor of 1.8. The rise of the absorption edge, or of the Fermi level over the valence edge, missed our check: for 10 donors in oxides and GaN, HSE06's was always above the measured one, by a median of 0.24 eV, or 82%, and the meta-GGAs' by 0.23 to 0.29 eV. It had the right order in 39 of the 41 pairs of one lab's samples that differ by over 0.05 eV. The gap's narrowing by carriers missed our check: for Si in β-Ga₂O₃ and Zn in GaAs, HSE06 gave only about 12% of that inferred from measurements, and the meta-GGAs about 5%. In our tests on F in ZnO and Al in Si, a cutoff of 620 eV with finer grids moved the meta-GGAs' change of gap, Fermi level and mass by at most 1%. For Al in 54 atoms of Si, a finer k-mesh moved HSE06's by 3%, 1% and under 1%. The array's shape matters. For 147 dopants in two shapes of cell, scaled to one concentration, r²SCAN's change of gap differed by a median of 0.012 eV (28% of it), and for one in ten by over 0.04 eV, or more than its own size. Between two shapes of cell, for 120 donors and acceptors in r²SCAN, the dopant's effect on the Fermi level differed by a median of 0.006 eV (2% of its depth), and for one in ten by over 0.04 eV (9%). Its effect on the mass differed by under 4% of the mass for nine in ten.", "r²SCAN, a meta-GGA": {"k_mesh": "3×3×3, through Γ", "spin": "It was run without spin.", "outcome": "Each dopant gives 1 free hole to the host's valence band, or 3.4×10²⁰ cm⁻³.", "undoped_gap_eV": 1.448, "gap_change_eV": -0.021, "conduction_edge": {"shift_eV": 0.003, "weight_kept_percent": 98, "on_the_dopant_percent": 1.0, "split_between": [{"shift_eV": -0.065, "weight_percent": 33}, {"shift_eV": 0.024, "weight_percent": 50}, {"shift_eV": 0.075, "weight_percent": 16}]}, "valence_edge": {"shift_eV": 0.023, "weight_kept_percent": 99, "on_the_dopant_percent": 0.9}, "next_valleys": [{"band": "conduction", "at": "Γ", "from_the_edge_when_undoped_eV": 0.074, "change_eV": -0.042}, {"band": "conduction", "at": "0.94 of the way from Γ to M", "from_the_edge_when_undoped_eV": 0.304, "change_eV": 0.015}], "free_holes": {"with_the_dopant": {"fermi_level_below_the_valence_edge_eV": 0.116, "fermi_level_below_the_conduction_edge_eV": 1.544, "optical_mass_in_electron_masses": 0.468, "unscreened_plasma_energy_eV": 1.0}, "undoped_in_a_uniform_background": {"gap_change_eV": 0.007, "fermi_level_below_the_valence_edge_eV": 0.121, "absorption_edge's_rise_eV": 0.165, "optical_mass_in_electron_masses": 0.461, "unscreened_plasma_energy_eV": 1.01}, "undoped_with_rigid_bands": {"fermi_level_below_the_valence_edge_eV": 0.122, "absorption_edge's_rise_eV": 0.161, "optical_mass_in_electron_masses": 0.46, "optical_mass_by_axis": {"across c": 0.461, "along c": 0.458}, "unscreened_plasma_energy_eV": 1.01, "states_at_the_fermi_level_per_eV_cm3": 4.7e+21}, "rigid_bands'_change_with_spin_orbit_coupling": {"fermi_level's_depth_eV": 0.074, "optical_mass_percent": 24}}, "band_at_the_fermi_surface": {"slope_over_the_undoped_band's": 0.98, "at_each_pair_of_k_points": [0.98, 0.98, 0.98, 0.98], "with_only_the_seven_nearest_put_down_to_the_array": 0.98, "with_the_array's_own_slowing": 0.97, "weight_kept_percent": 98, "on_the_dopant_percent": 0.9, "mostly_in_its_shell": "p", "on_the_replaced_atom_when_undoped_percent": 1.2}, "scattering_potential_for_holes_eV_ang3": 9.0, "notes": ["It's given no absorption edge with the dopant, since the conduction band wasn't followed at that transition's k-point."]}, "TASK, a meta-GGA made for band gaps": {"k_mesh": "3×3×3, through Γ", "spin": "It was run without spin.", "outcome": "Each dopant gives 1 free hole to the host's valence band, or 3.4×10²⁰ cm⁻³.", "undoped_gap_eV": 1.992, "gap_change_eV": -0.023, "conduction_edge": {"shift_eV": 0.009, "weight_kept_percent": 98, "on_the_dopant_percent": 1.1, "split_between": [{"shift_eV": -0.045, "weight_percent": 42}, {"shift_eV": 0.033, "weight_percent": 49}, {"shift_eV": 0.158, "weight_percent": 7}]}, "valence_edge": {"shift_eV": 0.032, "weight_kept_percent": 99, "on_the_dopant_percent": 1.0}, "next_valleys": [{"band": "conduction", "at": "Γ", "from_the_edge_when_undoped_eV": 0.161, "change_eV": -0.037}, {"band": "conduction", "at": "0.94 of the way from Γ to M", "from_the_edge_when_undoped_eV": 0.354, "change_eV": 0.012}], "free_holes": {"with_the_dopant": {"fermi_level_below_the_valence_edge_eV": 0.12, "fermi_level_below_the_conduction_edge_eV": 2.089, "optical_mass_in_electron_masses": 0.465, "unscreened_plasma_energy_eV": 1.01}, "undoped_in_a_uniform_background": {"gap_change_eV": 0.007, "fermi_level_below_the_valence_edge_eV": 0.126, "optical_mass_in_electron_masses": 0.458, "unscreened_plasma_energy_eV": 1.02}, "undoped_with_rigid_bands": {"fermi_level_below_the_valence_edge_eV": 0.126, "optical_mass_in_electron_masses": 0.457, "optical_mass_by_axis": {"across c": 0.459, "along c": 0.453}, "unscreened_plasma_energy_eV": 1.02, "states_at_the_fermi_level_per_eV_cm3": 4.5e+21}}, "band_at_the_fermi_surface": {"slope_over_the_undoped_band's": 0.98, "at_each_pair_of_k_points": [0.98, 0.98, 0.98, 0.98], "with_only_the_seven_nearest_put_down_to_the_array": 0.98, "with_the_array's_own_slowing": 0.97, "weight_kept_percent": 98, "on_the_dopant_percent": 0.9, "mostly_in_its_shell": "p", "on_the_replaced_atom_when_undoped_percent": 1.2}, "scattering_potential_for_holes_eV_ang3": 9.0}, "LAK, a meta-GGA made for gaps and bonding": {"k_mesh": "3×3×3, through Γ", "spin": "It was run without spin.", "outcome": "Each dopant gives 1 free hole to the host's valence band, or 3.4×10²⁰ cm⁻³.", "undoped_gap_eV": 1.812, "gap_change_eV": -0.025, "conduction_edge": {"shift_eV": 0.003, "weight_kept_percent": 98, "on_the_dopant_percent": 1.1, "split_between": [{"shift_eV": -0.052, "weight_percent": 40}, {"shift_eV": 0.026, "weight_percent": 50}, {"shift_eV": 0.13, "weight_percent": 8}]}, "valence_edge": {"shift_eV": 0.028, "weight_kept_percent": 99, "on_the_dopant_percent": 1.0}, "next_valleys": [{"band": "conduction", "at": "Γ", "from_the_edge_when_undoped_eV": 0.144, "change_eV": -0.042}, {"band": "conduction", "at": "0.94 of the way from Γ to M", "from_the_edge_when_undoped_eV": 0.248, "change_eV": 0.018}], "free_holes": {"with_the_dopant": {"fermi_level_below_the_valence_edge_eV": 0.115, "fermi_level_below_the_conduction_edge_eV": 1.902, "optical_mass_in_electron_masses": 0.485, "unscreened_plasma_energy_eV": 0.987}, "undoped_in_a_uniform_background": {"gap_change_eV": 0.004, "fermi_level_below_the_valence_edge_eV": 0.12, "absorption_edge's_rise_eV": 0.139, "optical_mass_in_electron_masses": 0.477, "unscreened_plasma_energy_eV": 0.995}, "undoped_with_rigid_bands": {"fermi_level_below_the_valence_edge_eV": 0.12, "absorption_edge's_rise_eV": 0.136, "optical_mass_in_electron_masses": 0.476, "optical_mass_by_axis": {"across c": 0.476, "along c": 0.475}, "unscreened_plasma_energy_eV": 0.996, "states_at_the_fermi_level_per_eV_cm3": 4.6e+21}}, "band_at_the_fermi_surface": {"slope_over_the_undoped_band's": 0.98, "at_each_pair_of_k_points": [0.98, 0.98, 0.98, 0.98], "with_only_the_seven_nearest_put_down_to_the_array": 0.98, "with_the_array's_own_slowing": 0.97, "weight_kept_percent": 98, "on_the_dopant_percent": 0.9, "mostly_in_its_shell": "p", "on_the_replaced_atom_when_undoped_percent": 1.2}, "scattering_potential_for_holes_eV_ang3": 9.0, "notes": ["It's given no absorption edge with the dopant, since the conduction band wasn't followed at that transition's k-point."]}, "no_result": {"HSE06": "It wasn't run in this cell."}, "agreement": "The methods agree on the number of free carriers. At the undoped lattice the gap narrows in r²SCAN, TASK and LAK. Against the rigid bands', the optical mass changes by no more than 8% in r²SCAN, TASK and LAK."}, "run_times": ["PBEsol relaxation of a doped cell in VASP, 6 runs (64 atoms): 235 to 701 s each on 8 vCPUs (AMD EPYC).", "r²SCAN relaxation of a doped cell in VASP, 3 runs (64 to 128 atoms): 1,548 to 11,790 s each on 32 vCPUs (AMD EPYC, Intel Xeon).", "r²SCAN bands of the doped cell in VASP (128 atoms): 5,195 s on 32 vCPUs (AMD EPYC).", "r²SCAN bands of the undoped cell in VASP (128 atoms): 3,689 s on 32 vCPUs (AMD EPYC).", "r²SCAN bands of the undoped cell with carriers in a uniform background in VASP (128 atoms): 3,928 s on 32 vCPUs (AMD EPYC).", "TASK bands of the doped cell in VASP (128 atoms): 4,018 s on 32 vCPUs (Intel Xeon).", "TASK bands of the undoped cell in VASP (128 atoms): 3,321 s on 32 vCPUs (AMD EPYC).", "TASK bands of the undoped cell with carriers in a uniform background in VASP (128 atoms): 4,847 s on 32 vCPUs (AMD EPYC).", "LAK bands of the doped cell in VASP (128 atoms): 3,938 s on 32 vCPUs (Intel Xeon).", "LAK bands of the undoped cell in VASP (128 atoms): 3,050 s on 32 vCPUs (Intel Xeon).", "LAK bands of the undoped cell with carriers in a uniform background in VASP (128 atoms): 3,366 s on 32 vCPUs (AMD EPYC).", "r²SCAN stress of the doped cell in VASP (128 atoms): 8,455 s on 32 vCPUs (Intel Xeon).", "r²SCAN stress of the undoped cell in VASP (128 atoms): 5,130 s on 32 vCPUs (AMD EPYC)."]}